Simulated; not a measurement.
{"formula": "VO(PO4)", "space_group": "P4/n", "property": "point defect", "of": {"defect": "Nb on V's site"}, "method": {"name": "HSE06 supercell at one k-point, with the atoms held where r²SCAN+rVV10 left them after a search in PBEsol, and corrected for its size", "program": "VASP 6.6.1, with our DFT code for the band gap and the permittivities, and pydefect 0.10.1 for the correction", "known_error": "Twelve levels of V to Ni in five semiconductors, none an oxide or halide, lay 0.2 eV too near the valence band on average and up to 0.75; those tests had no 4d or 5d guest."}, "notes": ["Charges from +4 to −2 were calculated, in a supercell of 84 atoms whose images lie 9.7 Å apart. There, at one mean-value k-point, away from Γ, VASP relaxed 22 defect structures with PBEsol, and then, with r²SCAN+rVV10, the best at each charge that the defect held. A relaxation stops, often at its first step in the second functional, once it is predicted to gain under 4 meV more in the first or 8 meV in the second, and that gain is counted. One that runs out of steps may have up to 50 meV left. The size correction (after Kumagai and Oba) uses a static permittivity of 3.8 to 18.3 by axis.", "VASP then ran HSE06 on five of the defect's structures and on the perfect cell, with the atoms held. Those are the states that were stable in r²SCAN or might become so, with any other spin that lay lowest in PBEsol but that neither of the two could hold, and the hybrid hasn't tested any other charge. The valence-band top is the perfect cell's highest level, moved by r²SCAN's step from its k-point to the true top, and the gap of 3.1 eV is HSE06's by our DFT code.", "An electron that might trap itself beside it wasn't sought. Only the nearest neighbours are listed, so longer bonds may be left out.", "In such a compound of V, HSE06's gap may be too wide as well as too narrow, and the levels' depths err with it.", "The remaining notes are on the crystal's structure and ground state.", "The gap in r²SCAN+rVV10 is typically 20 to 30% too narrow, by our tests."], "caution": "Some of these results are doubtful; see the notes after them.", "structure": {"origin_choice": 2, "cell": {"a": 6.16, "c": 4.156}, "sites": [["V", "2c", 0.25, 0.25, 0.1235], ["P", "2a", 0.25, 0.75, 0], ["O", "2c", 0.25, 0.25, 0.7458], ["O", "8g", 0.0486, 0.7272, 0.7845]], "relaxed_in": "r²SCAN+rVV10", "starting_structure": "a calculated one from the Materials Project"}, "values": {"host_band_gap_eV": 3.1, "stable_charges": null, "transition_levels": [{"charges": "+3/0", "above_valence_band_eV": null, "below_conduction_band_eV": null}]}, "ground_state": {"method": "r²SCAN+rVV10", "program": "our DFT code", "energy_above_hull_meV_per_atom": 21, "magnetic_order": "none"}, "notes_on_the_results": {"notes": ["The study in r²SCAN has these doubts. The closed shell at a charge of +2 came out unstable beside a stable open one, from whose structure it wasn't started. So a lower form or spin of it may have been missed, and its energy and levels aren't settled. The hybrid ran only on its structures, so a level beside a charge of +2 isn't settled here either.", "As the Fermi level rises through the gap, the defect's charge seems to go from +3 to 0. (+3/0) isn't settled, and came out 0.12 eV above the valence-band top and 2.98 eV below the conduction-band bottom. It takes more than one electron at once (negative U), and there the charge +2 lies 0.23 eV higher and +1 lies 0.32 eV higher. No negative state was found to be stable in the gap.", "Counting from the valence-band top, the study from r²SCAN+rVV10's energies, in the same gap, has (+3/0) at 0.17 eV. Not all of that study's levels are settled.", "At a charge of 0, it has 5 O at 1.76 to 2.00 Å, where V had 5 O at 1.57 to 1.88 Å. At a charge of +3, with one unpaired electron and 68% of the atoms' spin on one O, it has 4 O at 1.81 to 1.95 Å, where V had 5 O at 1.57 to 1.88 Å (of which 2 O are now 2.27 Å away), and lies 1.0 Å off the site, and one O atom has moved 1.0 Å off its site, and two O have formed a bond of 1.37 Å.", "At a charge of +3, HSE06 leaves a force of 1.9 eV/Å, net of any in the perfect cell, on an atom, so that state might gain up to some tenths of an eV by relaxing.", "Where Nb has a partly filled d or f shell, its levels are less sure, since its structures and spins come from semilocal functionals, and a hybrid too can misplace such a shell. That near the valence-band top, and at so high a charge, (+3/0) may not lie in the gap at all, given the error of the correction for the cell's size.", "The remaining notes are on the crystal's structure and ground state.", "The crystal lies 21 meV per atom above another structure of this formula, one from the Materials Project in space group P4/n too but with its atoms arranged differently."]}, "run_times": {"this_property": ["Our DFT code, r²SCAN single point, 2 runs (14 atoms): 7 s (54 k-points) and 11 s (216 k-points) on 4 vCPUs (AMD EPYC).", "Our DFT code, r²SCAN single point with band energies, 3 runs (14 atoms): from 6 s (54 k-points, bands at 6 k-points) to 12 s (54 k-points, bands at 67 k-points) on 4 vCPUs (AMD EPYC), summing to 28 s.", "Our DFT code, HSE06 single point with band energies (14 atoms, 54 k-points, bands at 1 k-point): 34 s on 16 vCPUs (AMD EPYC).", "Our DFT code, r²SCAN DFPT Γ-point phonons, permittivity and Born charges with their ground state (14 atoms, 90 k-points, further k-points of its own for the field's response): 34 s on 16 vCPUs (AMD EPYC).", "pydefect, finite-size charge corrections, 30 runs: 2 to 6 s each on 4 vCPUs, summing to 75 s.", "Its runs, timed or not, include those on the perfect crystal, and the semilocal search for the defect's structures."]}}